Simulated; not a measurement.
{"formula": "Rb3Y2PuSe6", "space_group": "C2/m", "property": "electric field gradients and quadrupole couplings", "method": {"name": "r²SCAN+rVV10", "program": "dft", "known_error": "In our tests on 74 crystals, none a known magnet or with a U, 83 quadrupole couplings lay typically 10% from the measured ones, but small ones can be far off, and in four salts with nearly degenerate d orbitals Fe's Mössbauer splittings were mostly 1.6 to 3 times too large."}, "notes": ["The gradients are for atoms at rest. Vzz is the tensor's principal value of largest size. A coupling is the size of eQVzz/h, for the isotope's tabulated quadrupole moment Q (Stone, IAEA, INDC(NDS)-0833, 2021). A site's number counts its element's sites in the structure's order.", "Spin–orbit coupling is left out, which can move the gradients at and beside Pu. In our tests it moved some heavy elements' by next to nothing, and Bi's in Bi₂Se₃ by over half.", "The gradients are those of the magnetic state, whose order, uneven filling of the orbitals or slight distortion can give a site a gradient or an asymmetry that the structure's symmetry forbids. Where it makes a site's atoms differ, the largest is given. An NQR line leaves out the hyperfine field of that order, which would split it.", "The remaining notes are on the crystal's structure and ground state.", "A partly filled 5f shell has several states in r²SCAN, and a calculation can end in one that is up to 0.1 eV per atom above the lowest, with another gap and another ranking of the magnetic orders.", "r²SCAN puts the filled 5f levels of plutonium too high and the empty ones too low, so the real gap may be much wider than r²SCAN's.", "With spin–orbit coupling a gap in r²SCAN+rVV10 is usually too narrow, so it needn't be nearer the real one than the gap without.", "r²SCAN+rVV10 can choose the wrong magnetic order, or give one to a crystal that really has none."], "caution": "The crystal's structure or ground state is in some doubt; see the notes after the results.", "values": {"sites": {"Rb1": {"Vzz_1e21_V_per_m2": -5.26, "asymmetry": 0.02, "Vzz_axis": "at 42° to its shortest bond (to Se)", "isotope": "87Rb", "quadrupole_coupling_size_MHz": 17.0, "highest_NQR_line_MHz": 8.49}, "Rb2": {"Vzz_1e21_V_per_m2": -5.16, "asymmetry": 0.0, "Vzz_axis": "at 45° to its shortest bond (to Se)", "isotope": "87Rb", "quadrupole_coupling_size_MHz": 16.6, "highest_NQR_line_MHz": 8.32}, "Y": {"Vzz_1e21_V_per_m2": 1.41, "asymmetry": 0.02}, "Pu": {"Vzz_1e21_V_per_m2": null}, "Se1": {"Vzz_1e21_V_per_m2": -2.02, "asymmetry": 0.39}, "Se2": {"Vzz_1e21_V_per_m2": -0.73, "asymmetry": 0.78}}}, "structure": {"cell": {"a": 7.362, "b": 12.703, "c": 8.254, "beta": 107.27}, "sites": [["Rb", "2a", 0, 0, 0], ["Rb", "4g", 0, 0.3342, 0], ["Y", "4h", 0, 0.1667, 0.5], ["Pu", "2d", 0, 0.5, 0.5], ["Se", "4i", 0.227, 0, 0.6982], ["Se", "8j", 0.2356, 0.3309, 0.6983]], "relaxed_in": "r²SCAN+rVV10", "starting_structure": "a calculated one from the Alexandria database"}, "ground_state": {"method": "r²SCAN+rVV10", "program": "dft", "energy_above_hull_meV_per_atom": 0, "magnetic_order": "ferromagnetic", "kind_of_order_is_decided_in_this_method": false}, "notes_on_the_results": {"notes": ["In 10²¹ V/m², Vzz comes out as +11.5 (asymmetry 0.44) at Pu. That isn't given as a value, since the f shell may be partly filled, and this calculation can't be relied on for which of its orbitals are filled.", "The remaining notes are on the crystal's structure and ground state.", "The ground state's moments on plutonium are the spins alone, without the orbital moments that spin–orbit coupling brings. The real moments on plutonium, and their order, may be quite different, or they may vanish.", "The magnetic order is undecided, since the lowest states are too close to rank with confidence."]}, "run_times": {"this_property": ["r²SCAN+rVV10 single point with electric field gradients (12 atoms, 128 k-points, spin-polarised): 88 s on 16 vCPUs (Intel Xeon)."]}}